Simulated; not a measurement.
{"formula": "CaLaPtGe2", "space_group": "C2/m", "property": "optical response and colour of a metal", "method": {"name": "r²SCAN", "program": "dft", "known_error": "In our tests on 21 metals, its reflectance near 633 nm missed the measured one by 4 percentage points in the median, but by 19 to 28 in copper, TiN and AuAl₂, and in an earlier test by 38 in VN."}, "notes": ["The spectrum is that of independent particles, without local fields or spin–orbit coupling. The free electrons' damping isn't calculated, but taken as 0.1 eV. The transitions between bands are smeared by 0.1 eV, and their lifetimes, which would smooth peaks and dips, are left out.", "A reflectance is a flat surface's at normal incidence, and the colour is that of its mirror reflection in daylight. They and ε are means over polarisations. The film is free-standing and has that mean ε, and the sunlight is AM1.5G. The sphere is far smaller than the wavelength, and a value for a range is a mean over photon energy.", "r²SCAN misplaces the f levels of La, so the transitions from or to them are unreliable.", "The lowest plasmon is taken as the first energy at which ε₁ rises through zero with an ε₂ under 2, or under 5 if that zero is sharp. The strongest peak of energy loss can lie far higher. Over 8 eV ε₁ often grazes zero, so the plasmon can be many eV wide, and another zero could have counted. Its energy hasn't been tested against measurement."], "caution": "The crystal's structure or ground state is in some doubt; see the notes after the results.", "values": {"unscreened_plasma_energy_of_free_electrons_eV": 2.56, "least_unscreened_plasma_energy_over_polarisations_eV": 1.63, "polarisation_of_plasmon_and_onset": "in the direction in which the crystal conducts best", "lowest_plasmon_eV": 13.33, "interband_onset_eV": null, "reflectance_percent": {"450 nm": 42, "550 nm": 42, "633 nm": 43, "650 nm": 44}, "permittivity_at_633_nm": {"ε1": 3.3, "ε2": 13}, "interband_ε2": {"0.5 eV": 38, "0.75 eV": 25, "1 eV": 19, "1.25 eV": 16, "1.5 eV": 16, "2 eV": 13, "3 eV": 10, "5 eV": 8.0}, "colour_CIELAB": {"L*": 71, "a*": 1, "b*": 1, "C*": 1}, "sunlight_absorbed_by_an_opaque_piece_percent": 53, "daylight_through_a_10_nm_film_percent": 33, "width_of_hyperbolic_range_eV": 0.0, "absorption_of_a_small_sphere_in_water_um2_per_um3": {"400 to 700 nm": 17, "700 to 1350 nm": 7.0}, "mean_interband_ε2_from_800_to_2500_nm": 21}, "structure": {"cell": {"a": 11.084, "b": 4.356, "c": 11.511, "beta": 121.44}, "sites": [["Ca", "4i", 0.1958, 0, 0.1017], ["La", "4i", 0.0548, 0, 0.3469], ["Pt", "4i", 0.25, 0, 0.6874], ["Ge", "4i", 0.3712, 0, 0.4159], ["Ge", "4i", 0.4964, 0, 0.1105]], "relaxed_in": "r²SCAN", "starting_structure": "a calculated one from the Open Quantum Materials Database"}, "ground_state": {"method": "r²SCAN", "program": "dft", "energy_above_hull_meV_per_atom": 0, "magnetic_order": "none"}, "notes_on_the_results": {"notes": ["The free electrons' plasma energy is 2.56 eV (3.4 along b, 2.3 at 10° from a and 1.6 at 21° from c). The plasmon is given for light polarised in the direction in which the crystal conducts best. That polarisation's ε₁ first rises through zero at 1.26 eV, but with an ε₂ of 12 that is too damped to count as a plasmon. The lowest zero that is sharp, or has little loss, is the plasmon at 13.33 eV.", "Up to 8 eV, the mean ε₂ of the transitions between bands has a local peak of 11 at 3.9 eV. For light polarised in the direction in which the crystal conducts best, the ε₂ of the transitions between bands is already over 1 at 0.3 eV, the lowest energy that is looked at, so no onset is given. A clear window, in which it stays under 1 just above the plasmon, is looked for only where the plasmon lies under 5 eV.", "At 633 nm, depending on the polarisation, the reflectance runs from 40 to 48%, a contrast of 8 points.", "The absorption of a small sphere of it in water has no strong, clear peak between 0.5 and 5 eV, but rises to 56 μm² per μm³ by 5 eV. The sphere's plasmon needs ε₁ near −3.5 and a small ε₂.", "From 4.11 eV to 5.36 eV, ε₁ is negative for one polarisation and positive for another, and that is the widest of several such stretches. But to count as hyperbolic it has to be larger in size than ε₂ in both, and no such range is 0.05 eV wide. Within that stretch it comes nearest at 4.96 eV, where ε is −1.2 + 8.3i nearly perpendicular to the ab plane and 1.0 + 8.1i along b.", "The remaining notes are on the crystal's structure and ground state.", "The crystal's relaxation moved far from the starting structure."]}, "run_times": {"this_property": ["r²SCAN single point with independent-particle optics (10 atoms, 288 k-points, 144-point k-mesh for the optics, 179 bands, k·p interpolation between the k-points): 54 s on 16 vCPUs (AMD EPYC)."]}}